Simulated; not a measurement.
{"formula": "La3Ce2UN6", "space_group": "C2/m", "property": "band gap", "method": {"name": "HSE06, without phonons or spin–orbit coupling", "program": "dft", "known_error": "In our tests HSE06 left no gap in two magnets that are measured to have one of about 1 eV or more."}, "notes": ["The calculation keeps the crystal's symmetry, so it could miss a gap that needs orbitals or charges to order, or atoms to pair.", "The remaining notes are on the crystal's structure and ground state.", "r²SCAN leaves the 4f electron of trivalent Ce at the Fermi level, which can make an insulator a metal. A partly filled 4f shell has several states in r²SCAN, and a calculation can end in one that is up to 0.1 eV per atom above the lowest.", "A partly filled 5f shell has several states in r²SCAN, and a calculation can end in one that is up to 0.1 eV per atom above the lowest, with another gap and another ranking of the magnetic orders. In our tests, r²SCAN's volumes for metals with moments on uranium ran from 4% too small to 7% too large. In our tests against measurement, r²SCAN bound U₂N₃ too strongly, by 0.12 to 0.15 eV per atom, though it had UN's formation energy right.", "DFT can miss strong correlation in the 5f bands of uranium, so the real states at the Fermi level may be quite different.", "r²SCAN can give a metal moments that are too large, or that the real one lacks, and can choose the wrong order."], "caution": "The crystal's structure or ground state is in some doubt; see the notes after the results.", "values": {"band_gap_eV": 0.0, "sizes_of_the_largest_moments_within_atomic_spheres_μB": {"U": 0.9, "Ce": 0.87}}, "structure": {"cell": {"a": 6.272, "b": 10.858, "c": 6.307, "beta": 109.26}, "sites": [["La", "2a", 0, 0, 0], ["La", "4g", 0, 0.3311, 0], ["Ce", "4h", 0, 0.1664, 0.5], ["U", "2d", 0, 0.5, 0.5], ["N", "4i", 0.2662, 0, 0.7213], ["N", "8j", 0.2245, 0.3473, 0.714]], "relaxed_in": "r²SCAN", "starting_structure": "a calculated one from the Alexandria database"}, "ground_state": {"method": "r²SCAN", "program": "dft", "energy_above_hull_meV_per_atom": 0, "band_gap_eV": 0.0, "band_gap_with_spin_orbit_eV": 0.0, "magnetic_order": "antiferromagnetic"}, "notes_on_the_results": {"notes": ["The remaining notes are on the crystal's structure and ground state.", "The ground state's moments on uranium are the spins alone, without the orbital moments that spin–orbit coupling brings. The real moments on uranium, and their order, may be quite different, and in many such metals they vanish."]}, "run_times": {"this_property": ["HSE06 single point with band energies, 2 runs (24 atoms, 50 k-points, bands at 12 k-points, spin-polarised): 58 to 86 min each on 32 vCPUs (Intel Xeon).", "PBEsol+U single point, 3 runs (24 atoms, 9 k-points, spin-polarised): 64 s to 1.8 min each on 4 vCPUs (Intel Xeon), summing to 4.2 min.", "PBEsol+U search for the lowest filling of the orbitals (24 atoms, 9 k-points, spin-polarised, light settings): 4.2 min on 4 vCPUs (Intel Xeon).", "Together these used 77 vCPU-hours."]}}